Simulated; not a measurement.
{"molecule": "Hf(OH)3", "what": "The cross section and rate for the ionisation of trihydroxohafnium by electrons, with its polarisability, in the gas", "formula": "H3HfO3", "ligands": {"OH": "hydroxo"}, "about": "Each species is calculated as one molecule in vacuum, in its lowest form found. Molecules are chosen to fill series, and some have never been made.", "series": ["The ions of M(OH)3, in the gas", "The ions of Hf(OH)2X, in the gas", "The ions of HfX3, in the gas", "The ions of HfCp₃₋ₙ(OH)ₙ, in the gas", "The ions of HfF₃₋ₙ(OH)ₙ, in the gas", "The ions of HfCl₃₋ₙ(OH)ₙ, in the gas", "The ions of Hf(NMe2)₃₋ₙ(OH)ₙ, in the gas", "The ions of Hf(OH)ₙ, in the gas"], "method": {"structure": "The lowest form found of the neutral, a doublet, from starts that the learned potential OrbMol-v2 proposed. It was relaxed in ωB97X-D3(BJ), in PySCF.", "cross_section": "The binary-encounter-Bethe (BEB) model of Kim and Rudd (Phys. Rev. A 50, 3954), a formula with no fitted constant, on the binding and kinetic energies of Hartree–Fock orbitals from PySCF 2.15.1. Those are in def2-TZVP. The level with the largest share (100%) of the orbital that ωB97X-D3(BJ)'s ion lacks is moved to ωB97M-V's vertical ionisation energy, as is any that lies above that, and the others keep Hartree–Fock's energies, which are often too deep. The rates depend strongly on those levels, so they're rougher than the peak. It's the total over all the ions that a collision gives, but leaves out excitation followed by autoionisation. Orbitals of like energies are listed together. Atoms beyond Ne have that basis uncontracted, and SBKJC core potentials, after Huo and Kim (Chem. Phys. Lett. 319, 576). Ionisation from those cores is left out.", "on_G₀W₀'s_levels": "The same sum, on ωB97X-D3(BJ)'s orbitals in that basis, with their binding energies from PySCF's G₀W₀ (density-fitted, by analytic continuation), and with no level moved. Each estimates a band of the photoelectron spectrum, without spin–orbit coupling, though beyond about 20 eV a real band often breaks up into satellites. Levels that DFT puts deeper than 40 eV only keep DFT's energies, and are marked so. A level's make-up is Löwdin's, in the free atoms' orbitals. Each spin has levels of its own, which only roughly stand for the ion's multiplets.", "dipole_and_polarisability": "ωB97M-V without its VV10 term, in PySCF, with all electrons in x2c-TZVPPall and diffuse functions. The polarisability is the electronic part alone, from the dipole in small static fields."}, "checks_against_measurements": ["On 1 measured peak cross section of a transition metal's compound, BEB on Hartree–Fock's levels is off by 0.30 Å² (2.0%), but that is too few to judge. BEB on G₀W₀'s levels is off by 9.7%.", "The rates, and the cross sections away from the peak, aren't checked.", "On 23 measured first photoelectron bands of transition metals' compounds (mostly closed shells), G₀W₀ is off by a mean of 0.25 eV (2.6%) and at most 0.7 eV, which passes the limit of 5% that was set beforehand. Their deeper levels aren't checked.", "On 16 measured polarisabilities (of hydrides, halides, three metallocenes and OsO4), ωB97M-V is off by a mean of 0.31 Å³ (3.6%), which passes the limit of 6% that was set beforehand, as do its trends. It had no case like this one, so this counts as unchecked."], "vertical_ionisation_energy_eV": {"ωB97M-V": 6.6, "PBE0-D3(BJ)": 6.7, "r²SCAN-D4": 6.76, "B2GP-PLYP-D3(BJ)": 6.62, "CCSD(T)": 6.62}, "Hartree–Fock_orbitals_[binding_eV,kinetic_eV,electrons]": [[7.0, 22.7, 1, "moved to the ionisation energy"], [13.0, 58.3, 3], [13.3, 55.4, 3], [13.6, 55.8, 6], [18.0, 55.8, 4], [18.9, 52.0, 2], [34.3, 74.4, 4], [35.1, 73.6, 2], [43.4, 44.5, 1], [44.9, 43.2, 5], [81.0, 33.1, 2], [558.6, 794.4, 6]], "BEB_cross_section_Å²": {"8 eV": 0.314, "10 eV": 0.733, "12 eV": 1.07, "15 eV": 1.89, "20 eV": 3.74, "30 eV": 6.49, "50 eV": 8.86, "70 eV": 9.63, "100 eV": 9.66, "200 eV": 8.09, "500 eV": 4.98, "1000 eV": 3.08}, "its_peak": {"eV": 85, "Å²": 9.74}, "BEB_rate_coefficient_for_Maxwellian_electrons_m³_per_s": {"kT = 2 eV": {"value": 8e-16, "with_the_methods'_highest_and_lowest_ionisation_energies": [7.2e-16, 8e-16]}, "kT = 3 eV": {"value": 3.7e-15, "with_the_methods'_highest_and_lowest_ionisation_energies": [3.4e-15, 3.7e-15]}, "kT = 5 eV": {"value": 1.6e-14, "with_the_methods'_highest_and_lowest_ionisation_energies": [1.6e-14, 1.6e-14]}, "kT = 10 eV": {"value": 7e-14, "with_the_methods'_highest_and_lowest_ionisation_energies": [6.9e-14, 7e-14]}}, "on_G₀W₀'s_levels": {"G₀W₀_levels_[binding_eV,kinetic_eV,electrons,make-up]": [[6.4, 22.8, 1, "56% Hf 5d, 42% Hf 6s"], [11.5, 59.6, 4, "99% O 2p"], [12.1, 55.9, 8, "88% O 2p"], [16.5, 57.5, 4, "69% O 2p"], [17.4, 53.1, 2, "72% O 2p"], [29.8, 75.1, 5, "73% O 2s"], [30.4, 74.2, 1, "73% O 2s"], [39.9, 44.1, 1, "100% Hf 5p"], [40.8, 43.0, 5, "95% Hf 5p", "DFT's"], [72.7, 33.6, 2, "98% Hf 5s", "DFT's"], [522.3, 793.8, 6, "100% O 1s", "DFT's"]], "BEB_cross_section_Å²": {"8 eV": 0.377, "10 eV": 0.813, "12 eV": 1.21, "15 eV": 2.68, "20 eV": 4.95, "30 eV": 7.98, "50 eV": 10.6, "70 eV": 11.3, "100 eV": 11.3, "200 eV": 9.3, "500 eV": 5.66, "1000 eV": 3.49}, "its_peak": {"eV": 80, "Å²": 11.4}, "BEB_rate_coefficient_for_Maxwellian_electrons_m³_per_s": {"kT = 2 eV": 9.9e-16, "kT = 3 eV": 4.7e-15, "kT = 5 eV": 2.1e-14, "kT = 10 eV": 8.8e-14}, "agreement": "Its first level, at 6.42 eV, is 3% below ωB97M-V's vertical ionisation energy without its spin–orbit shift. Its peak is 17% above that on Hartree–Fock's levels, and its rate at kT = 3 eV is 28% above theirs."}, "in_ωB97M-V": {"dipole_moment_D": 0.03, "mean_polarisability_Å³": 9.58}, "atoms_in_ωB97X-D3(BJ)_Å": "Hf 0.000 0.000 0.000; O -0.210 -1.088 1.582; H -0.345 -1.586 2.382; O 1.193 -0.570 -1.408; H 1.795 -0.886 -2.074; O -0.976 1.659 -0.170; H -1.439 2.482 -0.286", "run_times": ["ωB97X-D3(BJ) relaxations of a neutral species, with its vibrations, and its single points in four functionals and with spin–orbit coupling, and its ions at that structure, its Hartree–Fock orbitals and its dipole in small fields, in PySCF (7 atoms): 552 s on 4 vCPUs (Intel Xeon).", "ωB97X-D3(BJ) single points of a neutral and its cation, with the neutral's Hartree–Fock orbitals and G0W0 levels, in PySCF (7 atoms): 47 s on 4 vCPUs (AMD EPYC)."]}